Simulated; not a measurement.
{"formula": "Ba5Sb4", "space_group": "Cmce", "property": "point defect", "of": {"defect": "Se on Sb's site", "site": ["Sb", "8d", 0.1987, 0, 0]}, "method": {"name": "HSE06 supercell at one k-point, with the atoms held where r²SCAN+rVV10 left them after a search in PBEsol, and corrected for its size", "program": "VASP 6.6.1, with our DFT code for the band gap and the permittivities, and pydefect 0.10.1 for the correction"}, "notes": ["Charges from +1 to −1 were calculated, in a supercell of 54 atoms whose images lie 12.8 Å apart. There, at one mean-value k-point, away from Γ, VASP relaxed twelve defect structures with PBEsol, and then, with r²SCAN+rVV10, the best at each charge that the defect held. A relaxation stops, often at its first step in the second functional, once it is predicted to gain under 4 meV more in the first or 8 meV in the second, and that gain is counted. One that runs out of steps may have up to 50 meV left. The size correction (after Kumagai and Oba) uses a static permittivity of 18 to 20 by axis. Of two sites it is on the one that is lowest at a charge of +1, by 0.73 eV in PBEsol. Its other charges were started only there, and on another site its levels may differ.", "Only the nearest neighbours are listed, so longer bonds may be left out."], "caution": "Some of these results are doubtful; see the notes after them.", "structure": {"cell": {"a": 17.788, "b": 9.055, "c": 9.102}, "sites": [["Ba", "4a", 0, 0, 0], ["Ba", "16g", 0.1462, 0.1697, 0.3342], ["Sb", "8d", 0.1987, 0, 0], ["Sb", "8f", 0, 0.1129, 0.6127]], "relaxed_in": "r²SCAN+rVV10", "starting_structure": "a measured one from the Crystallography Open Database"}, "values": {"host_band_gap_eV": 0.73, "stable_charges": null, "transition_levels": [{"charges": "+1/0", "above_valence_band_eV": null, "below_conduction_band_eV": null}, {"charges": "0/-1", "above_valence_band_eV": null, "below_conduction_band_eV": null}]}, "ground_state": {"method": "r²SCAN+rVV10", "program": "our DFT code", "energy_above_hull_meV_per_atom": 0, "magnetic_order": "none"}, "notes_on_the_results": {"notes": ["VASP then ran HSE06 on four of the defect's structures and on the perfect cell, with the atoms held. Those are the states that were stable in r²SCAN or might become so, and the hybrid hasn't tested any other charge. The valence-band top is the perfect cell's highest level, moved by r²SCAN's step from its k-point to the true top, and the gap of 0.7 eV is HSE06's by our DFT code. These values leave out spin–orbit coupling, which narrows the ground state's gap by 0.02 eV.", "As the Fermi level rises through the gap, the defect's charge seems to go from +1 to 0, then −1. (+1/0) isn't settled: at a charge of 0, the study in r²SCAN, with self-interaction taken out, traps its electron, and the hybrid binds it less than that study does, and by under 0.6 eV if at all, on a structure from that study. Whatever that state's energy, the charges +1 and −1 cross 0.44 eV above the valence-band top and 0.29 eV below the conduction-band bottom, so the donor level is at least that deep. (0/−1) isn't settled: at a charge of 0, the study in r²SCAN, with self-interaction taken out, traps its electron, and the hybrid binds it less than that study does, and by under 0.6 eV if at all, on a structure from that study. The charge of −1 may not be stable at all, since the state at a charge of 0 may lie lower.", "Counting from the valence-band top, the study from r²SCAN+rVV10's energies, in the same gap, has (+1/0) at 0.35 eV; (0/−1) at 0.44 eV.", "At a charge of +1, it has 7 Ba at 3.38 to 3.51 Å, where Sb had 7 Ba at 3.48 to 3.54 Å. At a charge of −1, it has 7 Ba at 3.37 to 3.63 Å, where Sb had 7 Ba at 3.48 to 3.54 Å.", "These further numbers aren't settled. A state at a charge of 0 isn't counted, since a carrier is bound less than in r²SCAN with its self-interaction taken out. If it is counted, then by HSE06's own states, at +1, 0 and −1, (+1/0) lies 0.29 eV below the conduction-band bottom, and (0/−1) lies 0.29 eV below the conduction-band bottom.", "The remaining notes are on the crystal's structure and ground state.", "In r²SCAN+rVV10, a gap as narrow as this crystal's is often half the real one, or less."], "on_the_method": {"known_error": "Twenty donors' levels were 0.13 eV from measured ones on average, but the eight deeper than 0.1 eV were 0.3 off and the worst 1.2."}}, "run_times": {"this_property": ["Our DFT code, r²SCAN single point, 2 runs (18 atoms): 23 s (3×3×3 k-mesh) and 34 s (72 k-points) on 4 vCPUs (Intel Xeon).", "Our DFT code, r²SCAN single point with band energies, 2 runs (18 atoms, 36 k-points): 17 s (bands at 52 k-points) and 17 s (bands at 46 k-points) on 16 vCPUs (AMD EPYC).", "Our DFT code, r²SCAN single point with band energies, 2 runs (18 atoms, 36 k-points): 26 s (bands at 7 k-points) and 2.1 min (bands at 33 k-points) on 4 vCPUs (Intel Xeon).", "Our DFT code, HSE06 single point with band energies (18 atoms, 3×3×3 k-mesh, bands at 5 k-points): 6.2 min on 32 vCPUs (AMD EPYC).", "Our DFT code, r²SCAN single point with band energies (18 atoms, 36 k-points, bands at 4 k-points): 33 s on 4 vCPUs (AMD EPYC).", "Our DFT code, r²SCAN DFPT Γ-point phonons, permittivity and Born charges with their ground state (18 atoms, 36 k-points, further k-points of its own for the field's response): 2.6 min on 16 vCPUs (AMD EPYC).", "pydefect, finite-size charge corrections, 22 runs: 2 to 3 s each on 4 vCPUs, summing to 51 s.", "Its runs, timed or not, include those on the perfect crystal, and the semilocal search for the defect's structures."]}}